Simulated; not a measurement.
{"formula": "Tb", "space_group": "P6_3/mmc", "property": "relaxed structure and ground state", "method": {"name": "revPBE", "program": "our DFT code", "in_general": "The crystal is relaxed with density functional theory in our DFT code, a plane-wave PAW code, using revPBE, a GGA functional, with spin. DFT starts from a learned potential's guess (PET-MAD or PET-OMat) where that lies near the starting structure, and from the starting structure too where the guess goes far. A few collinear magnetic orders are tried wherever a moment survives, and the relaxation keeps the starting symmetry unless such an order lowers it. All this is at 0 K, for perfectly ordered crystals, without zero-point energy, spin–orbit coupling, a Hubbard U or long-range dispersion forces.", "caveats": ["Holding 4f in the core can leave false steps in formation energy against La and Lu, which keep it in the valence. We haven't measured them in revPBE. A frozen 4f shell overstates the lanthanides' contraction. In our r²SCAN tests against measured cells, insulators' volumes were typically 2% too large with Pr or Nd and 1 to 2% too small with Dy to Tm, against 0.5% too large with Y, La or Lu.", "Our PAW files hold the 4f electrons of Tb in the core, as those of a trivalent ion, so its 4f moments and levels are left out unless a method treats that shell by name."]}, "notes": ["Tb is calculated as trivalent, with its 4f electrons held in the core, so their moment and levels are left out. Its PAW file is pslibrary's, regenerated by Quantum ESPRESSO 7.5's atomic code with an added f projector that was set by agreement with VASP.", "Holding 4f in the core can leave false steps in formation energy against La and Lu, which keep it in the valence. We haven't measured them in revPBE. A frozen 4f shell overstates the lanthanides' contraction. In our r²SCAN tests against measured cells, insulators' volumes were typically 2% too large with Pr or Nd and 1 to 2% too small with Dy to Tm, against 0.5% too large with Y, La or Lu."], "structure": {"cell": {"a": 3.679, "c": 5.729}, "sites": [["Tb", "2c", "1/3", "2/3", 0.25]], "relaxed_in": "revPBE", "starting_structure": "a measured one from the Crystallography Open Database", "before_relaxation": {"space_group": "P6_3/mmc", "cell": {"a": 3.601, "c": 5.694}, "sites": [["Tb", "2c", "1/3", "2/3", 0.25]]}}, "values": {"volume_Å3_per_atom": 33.57, "density_g_per_cm3": 7.86, "formation_energy_eV_per_atom": 0.0, "band_gap_eV": 0.0, "magnetic_order_without_4f_moments": "none"}, "measured": ["Measured at an unlisted temperature: a = 3.601 Å and c = 5.694 Å (Spedding et al., Acta Crystallographica, 1956; COD 9010992). The relaxed volume is 5.0% larger."], "notes_on_the_results": {"notes": ["Relaxed Tb: space group P6_3/mmc, 2 atoms in the primitive cell, 33.57 Å³ per atom, 7.86 g/cm³", "Neighbours: Tb has 12 Tb (6 at 3.57 and 6 at 3.68 Å) [anticuboctahedron].", "Formation energy: 0.000 eV per atom, from hcp Tb (space group P6_3/mmc).", "Magnetism: no moments. No lower state came from starting with parallel or opposed spins. Tb's 4f moment is left out, since its 4f electrons are held in the core.", "Band gap (revPBE): none, so it is a metal. The density of states at the Fermi level, averaged over about 0.1 eV, is 1.92 per eV per atom."]}, "run_times": {"this_calculation": ["Our DFT code, revPBE single point, 6 runs: from 3 s (2 atoms, 196 k-points, spin-polarised) to 21 s (4 atoms, 576 k-points, spin-polarised, light settings) on 4 vCPUs (Intel Xeon), summing to 71 s.", "Our DFT code, revPBE relaxation, 2 runs (2 atoms): 14 s (1,764 k-points, 7 steps) and 17 s (3,888 k-points, 3 steps) on 4 vCPUs (Intel Xeon).", "Our DFT code, revPBE single point with band energies (2 atoms, 847 k-points, bands at 259 k-points): 5 s on 4 vCPUs (Intel Xeon).", "Together these used 7.1 vCPU-minutes."]}}